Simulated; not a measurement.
{"material": "amorphous Ta₀.₈Ge₀.₂O₂.₄ on 4H-SiC", "family": "amorphous insulators on GaN and silicon carbide", "design": {"channel": "4H-SiC", "host": "Ta", "guest": "Ge", "share": 0.2, "nitrogen": 0}, "what": "one cell of amorphous Ta₀.₈Ge₀.₂O₂.₄", "formula": "Ta24Ge6O72", "method": "Quenched from the melt with the learned potential PET-MAD, which also gave the vibrations, and relaxed with its cell in r²SCAN (our DFT code). The gap with vibrations is from one snapshot, so its difference from the gap at rest is noisy. A gap is at Γ. It passes over one filled level for every 20 anions, and up to as many empty ones that are spread over fewer than ten atoms. The optical permittivity is from r²SCAN in VASP.", "check_against_measurements": {"summary": "Barriers for holes were compared with 18 photoemission values from three groups, mostly of simple oxides on GaN. A change of insulator within one group's values was 0.63 eV off, against 1.03 eV for predicting no change, but among the metal oxides alone it was hardly better than predicting no change. Barriers for electrons failed the same check (1.6 eV off, no better than no change), and oxynitrides, the interface's own dipole and the other properties are unchecked.", "properties": {"barrier for holes": {"bar": "missed, with an error in a change of 0.63 eV, where 0.5 was allowed and predicting no change gives 1.03", "least_change_taken_as_resolved": "0.65 eV"}}, "failed": {"barrier for electrons": "an error in a change of 1.63 eV, against a bar of 0.50 and 1.60 for predicting no change"}}, "known_limit": "Against 12 measured cases on GaN and SiC, ten of this method's conduction edges were within about 0.8 eV, as often high as low. MgO's was about 3 eV too low, and that of an oxide of Al and Ti 1.5 eV too high. So a change in the barrier for electrons between insulators was no better than predicting none.", "caveats": ["By our own rule, a cell is partly crystallised if its cations' strongest Bragg peak is over half a perfect crystal's. Glassy ones have 0.15 to 0.4 of it, and some lie between.", "The hybrid's gaps of these glasses can miss those of real films by about 2 eV either way. Silica's is 9.9 eV against a measured 8.9 (Afanas'ev and Stesmans, 2000), and MgO's barriers on GaN are 2.3 eV for holes and 0.1 for electrons, against a measured 1.2 and 2.8 (Supardan and colleagues, 2019)."], "quench_ps": 14.1, "partly_crystallised": false, "density_g_cm3": 6.246, "optical_permittivity_zz": 3.62, "gap_ev": {"r2scan": 3.963, "hse06": 5.061, "dielectric_dependent_pbe0": 6.078, "dielectric_dependent_pbe0_with_vibrations": 5.419}, "cations": {"Ge": {"anions_around": 4.167, "median_bond_angstrom": 1.756}, "Ta": {"anions_around": 5.625, "median_bond_angstrom": 1.948}}, "largest_force_left_ev_angstrom": 0.043, "structure_from_learned_potential": {"lattice_angstrom": [[11.609, 0.0, 0.0], [0.0, 11.609, 0.0], [0.0, 0.0, 11.609]], "sites_fractional": [["O", 0.4926, 0.6146, 0.944], ["Ta", 0.9915, 0.0142, 0.7946], ["Ta", 0.0479, 0.7942, 0.5839], ["Ta", 0.4926, 0.6111, 0.1032], ["O", 0.9438, 0.9105, 0.9153], ["O", 0.3426, 0.4508, 0.782], ["O", 0.3849, 0.7764, 0.0958], ["Ta", 0.9831, 0.9557, 0.3103], ["Ge", 0.4727, 0.7143, 0.8288], ["O", 0.1805, 0.4421, 0.6008], ["O", 0.7272, 0.356, 0.483], ["O", 0.7522, 0.5776, 0.6632], ["Ta", 0.8519, 0.3627, 0.955], ["Ta", 0.2322, 0.703, 0.1351], ["O", 0.5876, 0.9708, 0.3845], ["O", 0.5625, 0.4682, 0.1429], ["O", 0.493, 0.3212, 0.9511], ["O", 0.0952, 0.0787, 0.9067], ["Ta", 0.1524, 0.255, 0.9483], ["O", 0.7738, 0.2138, 0.8995], ["Ta", 0.6098, 0.841, 0.469], ["Ge", 0.3125, 0.2569, 0.5173], ["O", 0.9461, 0.4685, 0.0434], ["O", 0.3735, 0.2631, 0.6491], ["O", 0.7822, 0.3238, 0.1002], ["O", 0.1664, 0.177, 0.0841], ["O", 0.4935, 0.9893, 0.1013], ["O", 0.0824, 0.6116, 0.1523], ["O", 0.7633, 0.3177, 0.6965], ["Ta", 0.082, 0.5398, 0.9882], ["O", 0.015, 0.9407, 0.4997], ["O", 0.1373, 0.0583, 0.3715], ["Ta", 0.5857, 0.0641, 0.2196], ["O", 0.9973, 0.2837, 0.9033], ["O", 0.9779, 0.6667, 0.9028], ["O", 0.3286, 0.1136, 0.4792], ["O", 0.2886, 0.2409, 0.861], ["Ta", 0.0455, 0.1206, 0.5002], ["O", 0.0484, 0.1117, 0.6597], ["O", 0.212, 0.6419, 0.9844], ["O", 0.8385, 0.0503, 0.7545], ["O", 0.6958, 0.423, 0.9337], ["Ta", 0.2497, 0.558, 0.7139], ["O", 0.2196, 0.6883, 0.3094], ["O", 0.8652, 0.6588, 0.2646], ["O", 0.0123, 0.0083, 0.1609], ["Ge", 0.4137, 0.9041, 0.0121], ["O", 0.3452, 0.879, 0.357], ["O", 0.4228, 0.6116, 0.3632], ["Ge", 0.7255, 0.7266, 0.7069], ["O", 0.2542, 0.0129, 0.1865], ["O", 0.4653, 0.7878, 0.5123], ["Ta", 0.3097, 0.032, 0.3359], ["O", 0.158, 0.2563, 0.4907], ["O", 0.9489, 0.2693, 0.4997], ["O", 0.9122, 0.0988, 0.3966], ["O", 0.561, 0.1784, 0.7755], ["O", 0.5731, 0.6952, 0.722], ["O", 0.7101, 0.8351, 0.6005], ["Ta", 0.9598, 0.5802, 0.74], ["O", 0.4396, 0.1113, 0.2841], ["O", 0.1716, 0.4054, 0.0101], ["O", 0.9879, 0.6974, 0.4671], ["O", 0.562, 0.501, 0.518], ["O", 0.3288, 0.5916, 0.5566], ["Ta", 0.6218, 0.3431, 0.0565], ["Ta", 0.7456, 0.7895, 0.2116], ["Ta", 0.153, 0.003, 0.0592], ["O", 0.3649, 0.3698, 0.4298], ["O", 0.1536, 0.8384, 0.0867], ["O", 0.8348, 0.7733, 0.0762], ["Ge", 0.4238, 0.504, 0.4666], ["O", 0.107, 0.6586, 0.6731], ["O", 0.6105, 0.7109, 0.1519], ["Ta", 0.6727, 0.4401, 0.6229], ["O", 0.0622, 0.8938, 0.7187], ["Ta", 0.4368, 0.3017, 0.7989], ["O", 0.0519, 0.4928, 0.376], ["O", 0.6894, 0.9383, 0.179], ["Ta", 0.7217, 0.174, 0.7539], ["O", 0.5545, 0.4037, 0.7233], ["O", 0.8795, 0.4767, 0.829], ["Ta", 0.0554, 0.4045, 0.5088], ["O", 0.6926, 0.1604, 0.3244], ["O", 0.8412, 0.8878, 0.3176], ["O", 0.485, 0.8515, 0.8898], ["O", 0.6688, 0.7426, 0.3621], ["O", 0.1076, 0.5126, 0.8165], ["O", 0.2891, 0.9731, 0.9655], ["Ta", 0.0133, 0.6507, 0.3094], ["O", 0.7514, 0.7607, 0.8529], ["O", 0.0508, 0.8127, 0.2884], ["O", 0.3455, 0.5746, 0.152], ["Ta", 0.7781, 0.2056, 0.4489], ["Ta", 0.324, 0.732, 0.4344], ["Ge", 0.8776, 0.778, 0.9341], ["O", 0.7238, 0.1302, 0.5743], ["O", 0.2032, 0.7906, 0.5285], ["O", 0.6, 0.1916, 0.1217], ["O", 0.9557, 0.482, 0.6059], ["O", 0.9021, 0.7283, 0.6837], ["O", 0.3355, 0.6861, 0.7709]]}, "structure_after_r2scan": {"lattice_angstrom": [[11.568, 0.023, 0.066], [0.023, 11.641, 0.078], [0.066, 0.078, 11.709]], "sites_fractional": [["O", 0.4946, 0.6173, 0.9447], ["Ta", 0.9916, 0.0113, 0.7969], ["Ta", 0.05, 0.7944, 0.5844], ["Ta", 0.4933, 0.6108, 0.1029], ["O", 0.9376, 0.9067, 0.9139], ["O", 0.3462, 0.4496, 0.7797], ["O", 0.3878, 0.7756, 0.0971], ["Ta", 0.9816, 0.9564, 0.3137], ["Ge", 0.4714, 0.7165, 0.8299], ["O", 0.181, 0.44, 0.6059], ["O", 0.7312, 0.3576, 0.4801], ["O", 0.743, 0.5791, 0.6521], ["Ta", 0.8493, 0.364, 0.9514], ["Ta", 0.2335, 0.7038, 0.1368], ["O", 0.5894, 0.9694, 0.384], ["O", 0.5583, 0.4637, 0.1375], ["O", 0.4925, 0.3135, 0.9479], ["O", 0.0938, 0.0764, 0.9078], ["Ta", 0.1502, 0.2595, 0.9436], ["O", 0.773, 0.2164, 0.8954], ["Ta", 0.6115, 0.8407, 0.47], ["Ge", 0.3134, 0.2548, 0.5175], ["O", 0.9429, 0.4693, 0.0389], ["O", 0.3787, 0.2628, 0.6456], ["O", 0.7808, 0.3225, 0.0948], ["O", 0.1617, 0.1817, 0.0787], ["O", 0.4946, 0.9879, 0.104], ["O", 0.0822, 0.6101, 0.1549], ["O", 0.7634, 0.3188, 0.6939], ["Ta", 0.0814, 0.5435, 0.9941], ["O", 0.0136, 0.9395, 0.4995], ["O", 0.1397, 0.0598, 0.3759], ["Ta", 0.589, 0.0621, 0.2199], ["O", 0.9958, 0.2869, 0.8973], ["O", 0.9792, 0.6664, 0.9041], ["O", 0.3329, 0.1138, 0.4769], ["O", 0.2863, 0.2427, 0.8561], ["Ta", 0.0454, 0.12, 0.5023], ["O", 0.0504, 0.1059, 0.6597], ["O", 0.2107, 0.6482, 0.9875], ["O", 0.8402, 0.0511, 0.7543], ["O", 0.6923, 0.4241, 0.9319], ["Ta", 0.2516, 0.5574, 0.7139], ["O", 0.2161, 0.6863, 0.3109], ["O", 0.8698, 0.6629, 0.27], ["O", 0.0145, 0.01, 0.1653], ["Ge", 0.416, 0.9048, 0.0149], ["O", 0.3445, 0.8779, 0.3474], ["O", 0.4214, 0.6118, 0.3631], ["Ge", 0.7254, 0.7244, 0.7048], ["O", 0.2544, 0.0262, 0.188], ["O", 0.464, 0.7887, 0.5085], ["Ta", 0.3113, 0.0333, 0.3351], ["O", 0.1584, 0.2548, 0.4981], ["O", 0.9502, 0.2687, 0.5003], ["O", 0.9122, 0.0989, 0.3992], ["O", 0.5618, 0.1773, 0.7724], ["O", 0.5711, 0.7016, 0.7218], ["O", 0.7124, 0.8347, 0.5994], ["Ta", 0.9656, 0.5801, 0.7425], ["O", 0.4435, 0.1115, 0.284], ["O", 0.1706, 0.4072, 0.0081], ["O", 0.9901, 0.6969, 0.4715], ["O", 0.5547, 0.4906, 0.5153], ["O", 0.327, 0.5921, 0.5562], ["Ta", 0.6181, 0.3403, 0.052], ["Ta", 0.7463, 0.7851, 0.2139], ["Ta", 0.1547, 0.0085, 0.0626], ["O", 0.3571, 0.3703, 0.4278], ["O", 0.1594, 0.8441, 0.0957], ["O", 0.8319, 0.7673, 0.0755], ["Ge", 0.4171, 0.5024, 0.4653], ["O", 0.1109, 0.6598, 0.6721], ["O", 0.612, 0.7046, 0.1572], ["Ta", 0.6712, 0.4398, 0.6174], ["O", 0.0588, 0.8902, 0.7193], ["Ta", 0.4383, 0.3007, 0.7951], ["O", 0.054, 0.4939, 0.3825], ["O", 0.6895, 0.9333, 0.1789], ["Ta", 0.723, 0.1749, 0.7513], ["O", 0.5559, 0.4034, 0.7239], ["O", 0.8745, 0.4821, 0.8272], ["Ta", 0.0558, 0.4041, 0.5142], ["O", 0.6928, 0.1598, 0.3248], ["O", 0.84, 0.8892, 0.3158], ["O", 0.4819, 0.8533, 0.8897], ["O", 0.6687, 0.7416, 0.3645], ["O", 0.111, 0.5162, 0.8203], ["O", 0.292, 0.9774, 0.9711], ["Ta", 0.0184, 0.6523, 0.3153], ["O", 0.7495, 0.7537, 0.8513], ["O", 0.0508, 0.8143, 0.2927], ["O", 0.3457, 0.5751, 0.1541], ["Ta", 0.778, 0.2063, 0.447], ["Ta", 0.325, 0.7344, 0.4314], ["Ge", 0.8731, 0.7734, 0.9336], ["O", 0.7234, 0.1323, 0.5736], ["O", 0.2052, 0.7944, 0.5263], ["O", 0.6046, 0.1877, 0.1197], ["O", 0.9563, 0.4821, 0.6107], ["O", 0.9012, 0.724, 0.6853], ["O", 0.3351, 0.6845, 0.7729]]}, "run_times": ["r²SCAN and HSE06 on the channel's crystal in our DFT code (8 atoms): 8 s on 16 vCPUs (Intel Xeon).", "melt, quench and vibrations of the glass with PET-MAD, 6 runs (102 atoms): 1,553 to 2,145 s each on 4 vCPUs (AMD EPYC).", "r²SCAN relaxation of the glass in our DFT code, 6 runs (102 atoms): 282 to 823 s each on 16 vCPUs (Intel Xeon).", "levels of the glass in our DFT code, once with HSE06 and twice with dielectric-dependent PBE0, 6 runs (102 atoms): 458 to 1,643 s each on 16 vCPUs (Intel Xeon).", "melt and quench of the insulator on the channel with PET-MAD, 10 runs (282 atoms): 891 to 1,731 s each on 16 vCPUs (AMD EPYC, Intel Xeon).", "r²SCAN relaxation of the stack in our DFT code, 10 runs (378 atoms): 292 to 641 s each on 16 vCPUs (Intel Xeon)."]}